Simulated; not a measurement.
{"material": "Sc₃Si₅ on AlGaN₂(000-1)", "family": "contacts to nitride semiconductors", "design": {"semiconductor": "AlGaN2", "face": "(000-1)", "contact": "Sc3Si5"}, "name": "Sc₃Si₅ on AlGaN₂(000-1)", "semiconductor": "AlGaN2", "semiconductor_face": "(000-1)", "contact": "Sc3Si5", "contact_structure": "AlB₂ type with ordered vacancies", "contact_space_group": "P-62m", "spin": "none, so any magnetic order is left out", "terminating_element": null, "segregated_element": null, "method": "Periodic cells of alternating semiconductor and contact, each with two interfaces and its own orientation of the contact, which takes the strain. The learned potential PET-MAD chose each cell's endings and arrangement. Our DFT code then relaxed all but the semiconductor's middle in r²SCAN (PAW, 480 eV). A barrier joins r²SCAN's Fermi level to the bulk's HSE06 band edges through the electrostatic potential in that middle, with spin–orbit coupling in the valence edge. It is the named face's, and the interface energy is the mean of that face's and the opposite one's. The interface energy is against the bulk semiconductor and the strained contact, whose strain energy is the learned potential's, at the chemical potentials given, which are in the middle of any range that is left free, and against the pure element for any added atoms. That with no reservoir has each cell at the potentials that favour it least, of those that the two crystals allow with the difference between the two mixed elements held as given. A relaxation has settled once its forces are under 0.12 eV/Å and the next step promises under 0.03 eV, or once they are under 0.35 eV/Å and two steps have gained under 0.03 eV.", "check_against_measurements": {"summary": "This method failed its comparison with measurements on such contacts. Against published electron barriers of 13 contacts on GaN and AlN, it was 1.16 eV off (root mean square), though studies of n-type and p-type layers differ by more than that among themselves. Within one study, the difference between two contacts was 1.00 eV off, which is worse than the 0.42 eV of predicting none. AlGaN₂, BN, most compounds and interface energies are unchecked. That comparison came before the search was made to favour stoichiometric faces, and a rerun of most of its cases was still worse than predicting none. The calculated gaps of GaN and AlN are 3.15 and 5.61 eV, against a measured 3.43 (Liu et al., MRS Proceedings) and 6.02 (Physical Review B 82, 075208, 2010). So these values are this method's, and aren't known to be a real contact's.", "properties": {}}, "notes": ["across this face the ordered alloy is a stack of pure planes, and each face is tried with only three of its four endings, so which parent compound's layer the contact meets, and a surplus of up to a plane, needn't be a preference", "on this polar face the barrier is rough, as the potential's slope in the semiconductor's middle is followed in a straight line to the face", "every interface is clean and at 0 K; the search lets the outer 3 to 4 Å of each crystal mix, which for a reactive metal can take up most or all of the contact, as that may be only 11 Å thick", "the search is short and can miss the lowest arrangement, and the barriers have no image lowering or band bending", "the k-mesh is shifted to leave out the zone's centre, so states at a band's very edge aren't sampled; a negative barrier means that the Fermi level lies in the band, and its size is rough", "VASP supplied the band edges' small steps from the k-mesh to the true extrema, and the spin–orbit shift", "the two mixed elements' chemical potentials differ as the energies of formation of AlN and GaN do, or as nearly as the contact allows", "in choosing the cells, any more or less N than a stoichiometric face has was priced at whichever end of the semiconductor's range of chemical potentials favours it least", "AlGaN₂ is an ordered crystal, which stands for the alloy with equal parts", "the search could add or remove outer atoms, so the element that meets the contact needn't be the one that usually ends this face"], "caution": "Some of these results are doubtful; see the notes after them.", "electron_barrier_eV": 2.16, "hole_barrier_eV": 2.02, "hse06_band_gap_eV": 4.18, "interface_energy_J_per_m2": 0.4, "interface_energy_with_no_reservoir_J_per_m2": 1.45, "values_are": "means over the cells", "cells_without_a_result": 0, "barrier_standard_error_eV": 0.27, "barrier_standard_error_is": "from the 0.27 eV by which such a contact's cells usually scatter", "chemical_potentials_against_the_elements_eV": {"Al": -2.6, "Ga": -0.65, "N": -0.65, "Sc": -0.86, "Si": -0.51}, "cells": [{"contact_face": "(0001)", "contact_strains_percent": [-0.2, -0.2], "area_angstrom2": 34.3, "formula": "Al15Ga15N33Sc12Si15", "electron_barrier_eV": 2.16, "hole_barrier_eV": 2.02, "interface_energy_J_per_m2": 0.4, "rough_electron_barrier_at_the_opposite_face_eV": 1.31, "depth_of_the_deepest_atom_whose_bonding_differs_from_the_bulks_angstrom": 5.1, "k_mesh": [6, 6, 1], "largest_force_eV_per_angstrom": 0.057, "relaxation_settled": true, "thickest_mixed_layer_angstrom": 1.5, "contact_atoms": 27, "contact_atoms_over_3.6_angstrom_from_the_semiconductors": 17, "structure_from_the_learned_potential": {"lattice_angstrom": [[6.291, 0.0, 0.0], [3.145, 5.448, 0.0], [0.604, -1.266, 34.486]], "species": ["Si", "Si", "Si", "Si", "Si", "N", "Sc", "Sc", "Sc", "N", "N", "N", "N", "Ga", "Ga", "Ga", "Al", "Al", "Al", "Al", "N", "N", "N", "N", "Ga", "Ga", "Ga", "Ga", "N", "N", "N", "N", "Al", "Al", "Al", "Al", "N", "N", "N", "N", "Ga", "Ga", "Ga", "Ga", "N", "N", "N", "N", "Al", "Al", "Al", "Al", "N", "N", "N", "N", "Ga", "Ga", "Ga", "Ga", "N", "N", "N", "N", "Al", "Al", "Al", "Sc", "N", "N", "N", "N", "Sc", "Sc", "Si", "Si", "Si", "Si", "Si", "Sc", "Sc", "Sc", "Si", "Si", "Si", "Si", "Si", "Sc", "Sc", "Sc"], "cartesian_positions_angstrom": [[6.992, 2.49, -12.438], [3.156, 3.966, -12.446], [3.222, 1.148, -12.453], [5.601, 0.705, -11.743], [5.509, 4.408, -12.196], [5.257, 0.689, -9.966], [4.337, 2.613, -10.323], [7.692, 4.07, -10.31], [1.492, 1.061, -8.352], [8.84, 2.665, -9.359], [6.2, 5.516, -7.351], [4.65, 2.663, -7.256], [-0.019, -0.078, -7.289], [4.731, 0.834, -7.918], [6.038, 3.702, -8.086], [2.835, 3.437, -7.581], [0.003, 0.0, -5.396], [7.87, 2.723, -5.358], [6.272, 5.456, -5.429], [4.728, 2.701, -5.362], [4.709, 0.888, -4.826], [6.292, 3.636, -4.84], [1.565, 0.911, -4.826], [3.167, 3.636, -4.8], [4.718, 0.908, -2.846], [6.291, 3.632, -2.846], [1.573, 0.908, -2.846], [3.145, 3.632, -2.846], [0.0, 0.0, -2.178], [7.864, 2.724, -2.178], [6.291, 5.448, -2.178], [4.718, 2.724, -2.178], [0.0, 0.0, -0.286], [7.864, 2.724, -0.286], [6.291, 5.448, -0.286], [4.718, 2.724, -0.286], [4.718, 0.908, 0.286], [6.291, 3.632, 0.286], [1.573, 0.908, 0.286], [3.145, 3.632, 0.286], [4.718, 0.908, 2.252], [6.291, 3.632, 2.252], [1.573, 0.908, 2.252], [3.145, 3.632, 2.252], [0.0, 0.0, 2.919], [7.864, 2.724, 2.919], [6.291, 5.448, 2.919], [4.718, 2.724, 2.919], [0.002, 0.001, 4.811], [7.864, 2.724, 4.809], [6.291, 5.448, 4.806], [4.72, 2.725, 4.811], [4.715, 0.906, 5.392], [6.291, 3.636, 5.392], [1.576, 0.907, 5.392], [3.145, 3.632, 5.381], [3.131, 3.626, 7.329], [4.71, 0.904, 7.347], [1.582, 0.92, 7.35], [6.305, 3.634, 7.349], [0.003, -0.001, 7.985], [4.716, 2.73, 7.986], [6.287, 5.445, 8.06], [1.574, 2.726, 8.032], [3.153, 5.429, 9.845], [4.701, 2.745, 9.845], [6.307, 5.454, 9.957], [1.589, 2.732, 10.18], [4.748, 0.928, 10.447], [3.312, 3.734, 10.63], [6.116, 3.682, 10.698], [1.537, 0.731, 10.687], [4.731, 4.558, 12.064], [5.401, 1.332, 12.398], [3.824, 2.688, 14.269], [6.818, 5.502, 14.202], [9.184, 4.887, 14.282], [1.3, 1.262, 14.307], [6.175, 3.17, 14.322], [5.005, 4.794, 16.277], [5.24, 1.283, 16.278], [8.17, 3.217, 16.291], [6.934, 5.357, 18.186], [6.14, 3.092, 18.221], [1.432, 1.284, 18.21], [9.289, 4.916, 18.254], [3.78, 2.641, 18.206], [5.034, 4.762, 20.152], [5.267, 1.295, 20.171], [8.121, 3.245, 20.176]]}, "structure_relaxed_in_r2scan": {"lattice_angstrom": [[6.291, 0.0, 0.0], [3.145, 5.448, 0.0], [0.585, -1.258, 34.407]], "species": ["Si", "Si", "Si", "Si", "Si", "N", "Sc", "Sc", "Sc", "N", "N", "N", "N", "Ga", "Ga", "Ga", "Al", "Al", "Al", "Al", "N", "N", "N", "N", "Ga", "Ga", "Ga", "Ga", "N", "N", "N", "N", "Al", "Al", "Al", "Al", "N", "N", "N", "N", "Ga", "Ga", "Ga", "Ga", "N", "N", "N", "N", "Al", "Al", "Al", "Al", "N", "N", "N", "N", "Ga", "Ga", "Ga", "Ga", "N", "N", "N", "N", "Al", "Al", "Al", "Sc", "N", "N", "N", "N", "Sc", "Sc", "Si", "Si", "Si", "Si", "Si", "Sc", "Sc", "Sc", "Si", "Si", "Si", "Si", "Si", "Sc", "Sc", "Sc"], "cartesian_positions_angstrom": [[6.972, 2.468, -12.394], [3.204, 3.984, -12.422], [3.238, 1.142, -12.434], [5.547, 0.711, -11.735], [5.515, 4.417, -12.134], [5.268, 0.668, -9.929], [4.351, 2.609, -10.285], [7.701, 4.051, -10.307], [1.464, 1.075, -8.394], [8.851, 2.656, -9.334], [6.186, 5.503, -7.361], [4.666, 2.642, -7.252], [-0.027, -0.093, -7.268], [4.724, 0.81, -7.939], [6.092, 3.671, -8.052], [2.872, 3.434, -7.582], [0.0, -0.001, -5.394], [7.875, 2.729, -5.359], [6.263, 5.46, -5.449], [4.731, 2.696, -5.368], [4.704, 0.887, -4.813], [6.293, 3.64, -4.832], [1.563, 0.915, -4.814], [3.169, 3.632, -4.786], [4.718, 0.908, -2.846], [6.291, 3.632, -2.846], [1.573, 0.908, -2.846], [3.145, 3.632, -2.846], [0.0, 0.0, -2.178], [7.864, 2.724, -2.178], [6.291, 5.448, -2.178], [4.718, 2.724, -2.178], [0.0, 0.0, -0.286], [7.864, 2.724, -0.286], [6.291, 5.448, -0.286], [4.718, 2.724, -0.286], [4.718, 0.908, 0.286], [6.291, 3.632, 0.286], [1.573, 0.908, 0.286], [3.145, 3.632, 0.286], [4.718, 0.908, 2.252], [6.291, 3.632, 2.252], [1.573, 0.908, 2.252], [3.145, 3.632, 2.252], [0.0, 0.0, 2.919], [7.864, 2.724, 2.919], [6.291, 5.448, 2.919], [4.718, 2.724, 2.919], [0.004, 0.001, 4.819], [7.866, 2.725, 4.816], [6.292, 5.448, 4.814], [4.721, 2.726, 4.819], [4.718, 0.907, 5.383], [6.295, 3.635, 5.386], [1.578, 0.909, 5.386], [3.147, 3.632, 5.377], [3.135, 3.626, 7.344], [4.717, 0.906, 7.347], [1.585, 0.924, 7.359], [6.312, 3.632, 7.358], [0.008, 0.001, 7.977], [4.723, 2.729, 7.975], [6.294, 5.447, 8.036], [1.58, 2.726, 8.037], [3.155, 5.438, 9.85], [4.714, 2.735, 9.847], [6.315, 5.456, 9.94], [1.596, 2.732, 10.227], [4.749, 0.925, 10.438], [3.323, 3.734, 10.597], [6.126, 3.69, 10.659], [1.55, 0.727, 10.659], [4.737, 4.549, 12.051], [5.3, 1.27, 12.445], [3.764, 2.673, 14.223], [6.815, 5.413, 14.241], [9.226, 4.905, 14.252], [1.377, 1.294, 14.31], [6.162, 3.13, 14.285], [4.951, 4.735, 16.275], [5.292, 1.289, 16.255], [8.118, 3.291, 16.288], [6.919, 5.346, 18.167], [6.122, 3.104, 18.21], [1.381, 1.293, 18.182], [9.263, 4.917, 18.245], [3.775, 2.668, 18.169], [4.988, 4.738, 20.116], [5.277, 1.302, 20.109], [8.095, 3.282, 20.144]]}}], "notes_on_the_results": {"notes": ["in cell 1 one or more of the contact's atoms have at least four N neighbours, as in their nitride, which the mixed layer's thickness can miss; the barrier is that of this reacted interface", "in cell 1 the two interfaces together hold much more N than the semiconductor's formula gives, as the search could add and remove atoms; a real contact with less N to draw on could have another barrier", "in its cell the two crystals have mixed, so the interface isn't abrupt: the barrier there is that of the mixed layer found, and not of the contact's own crystal and face, and the interface energy includes the heat of that reaction, as far as this thin cell and short search let it go", "the search could add or remove atoms at the chemical potentials given, as if from a reservoir, and the interface energy includes what that gained; had the two crystals been their only source, with pure elements left over or the alloy's proportions shifted, the same cells would give 1.45 J/m², or less if those elements reacted in turn"]}, "run_times": ["structure search with the learned potential PET-MAD (90 atoms): 565 s on 16 vCPUs (AMD EPYC).", "r²SCAN relaxation in our DFT code (90 atoms): 179 s on 16 vCPUs (Intel Xeon).", "r²SCAN single point in our DFT code (90 atoms): 233 s on 16 vCPUs (Intel Xeon)."]}